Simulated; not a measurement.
{"material": "amorphous Mg₀.₉La₀.₁O₀.₆₄N₀.₂₇ on Si", "family": "amorphous insulators on silicon, germanium and other cubic channels", "design": {"channel": "Si", "host": "Mg", "guest": "La", "share": 0.1, "nitrogen": 0.3}, "what": "one periodic stack of amorphous Mg₀.₉La₀.₁O₀.₆₄N₀.₂₇ and Si(001), with two interfaces", "formula": "La8Mg71N26O60Si88", "method": "A stack is periodic, with two abrupt interfaces on Si(001), and has no native oxide, interlayer, hydrogen or fixed charge. The insulator has just enough extra anions to take the electrons of the faces' cut bonds. The insulator was melted and quenched between the faces by the learned potential PET-MAD, with every mass set to 25 u, under restraints that keep the channel whole, its back bonds free of anions, the anions apart and the film unpolarised. Then r²SCAN relaxed it for up to about eight steps at one k-point, with the channel's inner planes held, and lined up the two sides by the potentials at their atoms. The insulator's edges are medians over 6 cells of the glass alone, which PET-MAD quenched and r²SCAN relaxed. They are from PBE0 with 1/ε∞ of exact exchange, in one snapshot of PET-MAD's zero-point and 300 K vibrations. The channel's edges are HSE06's at r²SCAN's lattice, with the valence edge raised as spin–orbit coupling raises r²SCAN's. The code is our DFT code, but for the channel's lattice and spin–orbit shift and the glass's ε∞, which are VASP's.", "check_against_measurements": {"summary": "This method failed its check, against internal photoemission from one group on 12 channels and photoemission from seven groups on silicon. Between channels, a change in the insulator's conduction edge over the channel's valence edge was 0.68 eV off (root mean square), where 0.5 was allowed and predicting no change gives 0.70. A change of insulator was 0.69 eV off for electrons, against 0.64, and 0.87 for holes, against 0.92. Without silica, both were about twice as far off as predicting no change. Against internal photoemission, the conduction edges of insulators other than silica lay 0.5 eV too low on silicon, on average, and 0.5 eV too high on germanium. Barriers for holes were 0.7 eV too high on average, and Al₂O₃'s and HfO₂'s on silicon 0.9 to 2.3 eV too high. Nine of the alloy channels weren't compared, SiGe among them. The channel's gap, which the barrier for electrons subtracts, is unchecked, as are the density, the permittivity and the bonds.", "properties": {}}, "caveats": ["The potential feels no long-range field, and it sets where the ions near the interface end up, and so the interface's dipole. Melting eight pairs again in r²SCAN moved their mean barriers by up to 0.7 eV, and the standard errors leave that out.", "A stack has a gap if r²SCAN gives it over 0.3 eV at its one k-point. The others are averaged in, and the mean is unsound if they are the majority.", "By our own rule, a cell is partly crystallised if its cations' strongest Bragg peak is over half a perfect crystal's. Glassy ones have 0.15 to 0.4 of it, and some lie between.", "The hybrid's gaps of these glasses can miss those of real films by about 2 eV either way. Silica's is 9.9 eV against a measured 8.9 (Afanas'ev and Stesmans, 2000)."], "against_photoemission": "This very pair wasn't compared. In the check's MgO on Si, the insulator's conduction edge over the channel's valence edge is 0.80 eV below one group's measured value, and the barrier for holes is 0.31 eV above what follows from that group's gap of the insulator. Nitrogen moves the valence edge, and this design may miss by another amount.", "this_stack": {"electron_barrier_ev": 0.142, "hole_barrier_ev": 1.938, "r2scan_gap_at_one_k_point_ev": 1.038}, "mean_of_all_stacks": {"electron_barrier_ev": 0.457, "hole_barrier_ev": 1.623, "percent_with_a_gap": 80.0}, "partly_crystallised": false, "strongest_bragg_peak_of_the_cations": 0.181, "mean_atom_of_the_channel_faces": {"bonds_to_insulator_anions": 2.0, "bonds_to_insulator_cations": 0.375, "bonds_along_the_face": 0.0, "share_with_under_four_bonds": 0.0}, "largest_force_left_ev_angstrom": 0.045, "quench_ps": 14.1, "structure_from_learned_potential": {"lattice_angstrom": [[10.88, 0.0, 0.0], [0.0, 10.88, 0.0], [0.0, 0.0, 33.421]], "sites_fractional": [["Si", 0.9626, 0.003, 0.4086], ["Si", 0.2936, 0.2456, 0.4036], ["Si", 0.0267, 0.542, 0.4119], ["Si", 0.2286, 0.7437, 0.4115], ["Si", 0.5431, 0.0185, 0.4085], ["Si", 0.7293, 0.2501, 0.4022], ["Si", 0.4567, 0.4819, 0.41], ["Si", 0.7771, 0.7759, 0.4097], ["Si", 0.1288, 0.3713, 0.3722], ["Si", 0.3967, 0.1146, 0.3624], ["Si", 0.1225, 0.8899, 0.3706], ["Si", 0.3617, 0.6288, 0.368], ["Si", 0.6151, 0.3929, 0.3668], ["Si", 0.8666, 0.1327, 0.3627], ["Si", 0.6382, 0.8751, 0.3658], ["Si", 0.8815, 0.6312, 0.3679], ["Si", 0.0037, 0.2559, 0.3266], ["Si", 0.2513, 0.0002, 0.3263], ["Si", 0.005, 0.7576, 0.3271], ["Si", 0.2463, 0.497, 0.3269], ["Si", 0.507, 0.2554, 0.3243], ["Si", 0.7494, 0.0011, 0.3232], ["Si", 0.499, 0.7502, 0.3279], ["Si", 0.7531, 0.5063, 0.3269], ["Si", 0.125, 0.125, 0.2848], ["Si", 0.375, 0.375, 0.2848], ["Si", 0.125, 0.625, 0.2848], ["Si", 0.375, 0.875, 0.2848], ["Si", 0.625, 0.125, 0.2848], ["Si", 0.875, 0.375, 0.2848], ["Si", 0.625, 0.625, 0.2848], ["Si", 0.875, 0.875, 0.2848], ["Si", 0.0, 0.0, 0.2441], ["Si", 0.25, 0.25, 0.2441], ["Si", 0.0, 0.5, 0.2441], ["Si", 0.25, 0.75, 0.2441], ["Si", 0.5, 0.0, 0.2441], ["Si", 0.75, 0.25, 0.2441], ["Si", 0.5, 0.5, 0.2441], ["Si", 0.75, 0.75, 0.2441], ["Si", 0.125, 0.375, 0.2035], ["Si", 0.375, 0.125, 0.2035], ["Si", 0.125, 0.875, 0.2035], ["Si", 0.375, 0.625, 0.2035], ["Si", 0.625, 0.375, 0.2035], ["Si", 0.875, 0.125, 0.2035], ["Si", 0.625, 0.875, 0.2035], ["Si", 0.875, 0.625, 0.2035], ["Si", 0.0, 0.25, 0.1628], ["Si", 0.25, 0.0, 0.1628], ["Si", 0.0, 0.75, 0.1628], ["Si", 0.25, 0.5, 0.1628], ["Si", 0.5, 0.25, 0.1628], ["Si", 0.75, 0.0, 0.1628], ["Si", 0.5, 0.75, 0.1628], ["Si", 0.75, 0.5, 0.1628], ["Si", 0.125, 0.125, 0.1221], ["Si", 0.375, 0.375, 0.1221], ["Si", 0.125, 0.625, 0.1221], ["Si", 0.375, 0.875, 0.1221], ["Si", 0.625, 0.125, 0.1221], ["Si", 0.875, 0.375, 0.1221], ["Si", 0.625, 0.625, 0.1221], ["Si", 0.875, 0.875, 0.1221], ["Si", 0.9957, 0.0054, 0.0821], ["Si", 0.2485, 0.2522, 0.0796], ["Si", 0.0013, 0.4981, 0.0807], ["Si", 0.2505, 0.7472, 0.083], ["Si", 0.5032, 0.9965, 0.0798], ["Si", 0.7485, 0.2544, 0.0805], ["Si", 0.4983, 0.5004, 0.0795], ["Si", 0.7488, 0.7503, 0.08], ["Si", 0.1271, 0.379, 0.0376], ["Si", 0.3729, 0.1226, 0.04], ["Si", 0.121, 0.874, 0.0456], ["Si", 0.3638, 0.62, 0.0399], ["Si", 0.6227, 0.3769, 0.0372], ["Si", 0.8813, 0.1363, 0.0402], ["Si", 0.6327, 0.8742, 0.0356], ["Si", 0.8724, 0.6219, 0.0407], ["Si", 0.9911, 0.2737, 0.994], ["Si", 0.2599, 0.9722, 0.0038], ["Si", 0.0101, 0.7444, 0.0032], ["Si", 0.2195, 0.5245, 0.993], ["Si", 0.5191, 0.2228, 0.9999], ["Si", 0.7454, 0.0303, 0.9976], ["Si", 0.4721, 0.7637, 0.0021], ["Si", 0.7738, 0.4773, 0.9965], ["N", 0.2206, 0.2605, 0.5784], ["Mg", 0.4612, 0.6024, 0.6976], ["Mg", 0.3703, 0.901, 0.6844], ["N", 0.3103, 0.5709, 0.735], ["O", 0.0783, 0.0078, 0.5973], ["O", 0.8587, 0.0887, 0.6917], ["O", 0.593, 0.5736, 0.7374], ["Mg", 0.6903, 0.555, 0.4624], ["O", 0.5632, 0.9751, 0.6694], ["Mg", 0.2711, 0.4378, 0.5681], ["O", 0.1939, 0.5493, 0.6087], ["Mg", 0.8311, 0.216, 0.9392], ["Mg", 0.1011, 0.3909, 0.9212], ["Mg", 0.9654, 0.0203, 0.8317], ["Mg", 0.5319, 0.8678, 0.8608], ["La", 0.7265, 0.7434, 0.743], ["Mg", 0.9493, 0.0947, 0.6368], ["La", 0.6267, 0.1911, 0.4947], ["Mg", 0.7499, 0.9595, 0.6695], ["Mg", 0.5596, 0.9034, 0.5481], ["N", 0.3587, 0.9978, 0.7384], ["Mg", 0.3528, 0.6252, 0.6206], ["Mg", 0.9629, 0.2948, 0.4472], ["Mg", 0.8075, 0.1969, 0.8501], ["N", 0.1097, 0.661, 0.4325], ["N", 0.2716, 0.5125, 0.5112], ["Mg", 0.7969, 0.4592, 0.5476], ["Mg", 0.6026, 0.6256, 0.8476], ["N", 0.662, 0.7847, 0.5859], ["Mg", 0.7945, 0.4425, 0.8984], ["Mg", 0.4883, 0.0912, 0.6298], ["O", 0.7386, 0.5017, 0.8431], ["O", 0.4272, 0.743, 0.6599], ["O", 0.9907, 0.7984, 0.8396], ["N", 0.1101, 0.6354, 0.9825], ["O", 0.2746, 0.1469, 0.4414], ["O", 0.7615, 0.1907, 0.7933], ["La", 0.9969, 0.6924, 0.6767], ["O", 0.6325, 0.1426, 0.4186], ["O", 0.7498, 0.5556, 0.9524], ["Mg", 0.0776, 0.6514, 0.5722], ["N", 0.7577, 0.7667, 0.6743], ["N", 0.9909, 0.4663, 0.554], ["Mg", 0.8439, 0.0835, 0.7519], ["O", 0.9677, 0.506, 0.8996], ["O", 0.7185, 0.5009, 0.6016], ["O", 0.7122, 0.9981, 0.5227], ["O", 0.1008, 0.1384, 0.6755], ["Mg", 0.4044, 0.2872, 0.7588], ["O", 0.1021, 0.2946, 0.4875], ["O", 0.6319, 0.1268, 0.9847], ["N", 0.4821, 0.7259, 0.8141], ["Mg", 0.3605, 0.6089, 0.9185], ["O", 0.5034, 0.999, 0.8194], ["La", 0.8545, 0.8774, 0.5679], ["Mg", 0.0516, 0.9928, 0.7092], ["N", 0.3684, 0.3647, 0.4249], ["O", 0.4784, 0.0007, 0.9008], ["N", 0.7137, 0.2729, 0.8957], ["O", 0.6539, 0.5112, 0.5168], ["Mg", 0.1932, 0.1423, 0.6219], ["Mg", 0.4842, 0.3212, 0.6801], ["Mg", 0.0862, 0.4875, 0.4989], ["O", 0.5098, 0.5328, 0.8914], ["O", 0.7994, 0.0282, 0.6136], ["N", 0.264, 0.4721, 0.9478], ["Mg", 0.2725, 0.1252, 0.6994], ["Mg", 0.3131, 0.3668, 0.8401], ["O", 0.7785, 0.298, 0.4466], ["O", 0.2494, 0.292, 0.7893], ["La", 0.8416, 0.8633, 0.8969], ["O", 0.5079, 0.0711, 0.5696], ["Mg", 0.4684, 0.4748, 0.5101], ["Mg", 0.0211, 0.8189, 0.7814], ["N", 0.2709, 0.7686, 0.894], ["Mg", 0.5904, 0.6468, 0.5535], ["Mg", 0.1529, 0.916, 0.5469], ["N", 0.6106, 0.2557, 0.6341], ["O", 0.8187, 0.0273, 0.954], ["O", 0.2451, 0.0305, 0.5132], ["N", 0.9364, 0.6721, 0.7518], ["O", 0.2062, 0.3049, 0.8842], ["N", 0.9604, 0.7993, 0.9569], ["Mg", 0.4217, 0.8796, 0.7845], ["Mg", 0.4548, 0.5741, 0.7774], ["O", 0.4417, 0.2848, 0.511], ["Mg", 0.7133, 0.9111, 0.471], ["N", 0.5709, 0.2431, 0.7284], ["Mg", 0.3237, 0.6817, 0.5333], ["Mg", 0.1918, 0.8868, 0.6274], ["N", 0.8773, 0.3747, 0.9781], ["N", 0.8772, 0.888, 0.4318], ["Mg", 0.3014, 0.6963, 0.8351], ["La", 0.0154, 0.2526, 0.5533], ["O", 0.2327, 0.7811, 0.5772], ["Mg", 0.0186, 0.0144, 0.9508], ["Mg", 0.6816, 0.1317, 0.5839], ["Mg", 0.5861, 0.8085, 0.6427], ["O", 0.4807, 0.7589, 0.5197], ["O", 0.9441, 0.278, 0.6251], ["N", 0.1551, 0.8404, 0.6868], ["Mg", 0.3927, 0.0911, 0.855], ["N", 0.6992, 0.7329, 0.4517], ["Mg", 0.5006, 0.7574, 0.4604], ["Mg", 0.7746, 0.3349, 0.614], ["Mg", 0.1421, 0.7688, 0.9383], ["O", 0.2006, 0.9696, 0.9582], ["O", 0.7885, 0.0074, 0.8482], ["N", 0.5283, 0.9685, 0.4569], ["N", 0.0571, 0.4697, 0.6817], ["La", 0.6877, 0.378, 0.7692], ["O", 0.3787, 0.8815, 0.9909], ["O", 0.2178, 0.8169, 0.7921], ["O", 0.6582, 0.7558, 0.8855], ["Mg", 0.7703, 0.6639, 0.6207], ["Mg", 0.3533, 0.1612, 0.5472], ["Mg", 0.2875, 0.346, 0.4802], ["Mg", 0.9996, 0.7777, 0.4666], ["O", 0.4307, 0.481, 0.6553], ["Mg", 0.0531, 0.4424, 0.6201], ["Mg", 0.7182, 0.2305, 0.6894], ["O", 0.4424, 0.257, 0.8734], ["Mg", 0.2301, 0.7397, 0.7364], ["Mg", 0.6683, 0.0377, 0.8054], ["O", 0.9426, 0.7101, 0.6067], ["O", 0.2219, 0.0445, 0.8417], ["N", 0.03, 0.2088, 0.9487], ["Mg", 0.3466, 0.3262, 0.9219], ["O", 0.0248, 0.8099, 0.5228], ["O", 0.9614, 0.4794, 0.452], ["O", 0.4646, 0.2533, 0.9564], ["Mg", 0.2481, 0.4552, 0.6873], ["Mg", 0.0756, 0.2562, 0.8002], ["O", 0.9966, 0.1055, 0.4438], ["Mg", 0.5727, 0.3781, 0.863], ["O", 0.4856, 0.4081, 0.8043], ["Mg", 0.1403, 0.1232, 0.4756], ["Mg", 0.6128, 0.6377, 0.9275], ["Mg", 0.154, 0.884, 0.8617], ["O", 0.0293, 0.9871, 0.8917], ["Mg", 0.2108, 0.0071, 0.7831], ["Mg", 0.5616, 0.1652, 0.9139], ["O", 0.2175, 0.5375, 0.8283], ["Mg", 0.9533, 0.4829, 0.7335], ["O", 0.0243, 0.4203, 0.7824], ["O", 0.9843, 0.1974, 0.8447], ["Mg", 0.9413, 0.5933, 0.95], ["O", 0.511, 0.5489, 0.4509], ["Mg", 0.2021, 0.4693, 0.7736], ["Mg", 0.9891, 0.2912, 0.6844], ["La", 0.9864, 0.5713, 0.8314], ["O", 0.6936, 0.9686, 0.751], ["O", 0.3171, 0.8082, 0.4458], ["O", 0.3204, 0.2933, 0.7027], ["O", 0.447, 0.5425, 0.5731], ["Mg", 0.5459, 0.436, 0.6107], ["O", 0.4827, 0.7112, 0.9563], ["O", 0.8385, 0.3443, 0.7156], ["Mg", 0.3643, 0.8983, 0.9294], ["N", 0.0189, 0.0152, 0.7698], ["Mg", 0.5437, 0.0537, 0.7267], ["Mg", 0.1114, 0.1536, 0.8843], ["O", 0.7633, 0.269, 0.5539], ["O", 0.3196, 0.0336, 0.6445], ["Mg", 0.3443, 0.9812, 0.4645]]}, "structure_after_r2scan": {"lattice_angstrom": [[10.88, 0.0, 0.0], [0.0, 10.88, 0.0], [0.0, 0.0, 33.421]], "sites_fractional": [["Si", 0.9596, 0.004, 0.4066], ["Si", 0.2931, 0.2457, 0.4029], ["Si", 0.0239, 0.5368, 0.4119], ["Si", 0.2254, 0.741, 0.4141], ["Si", 0.5405, 0.0149, 0.4073], ["Si", 0.726, 0.246, 0.4021], ["Si", 0.459, 0.481, 0.41], ["Si", 0.774, 0.7728, 0.4075], ["Si", 0.1299, 0.3703, 0.3724], ["Si", 0.3951, 0.1132, 0.3622], ["Si", 0.1238, 0.8905, 0.3722], ["Si", 0.3611, 0.6298, 0.3697], ["Si", 0.6155, 0.392, 0.367], ["Si", 0.8655, 0.1344, 0.3616], ["Si", 0.6351, 0.8723, 0.3647], ["Si", 0.8822, 0.6278, 0.3676], ["Si", 0.0042, 0.257, 0.3262], ["Si", 0.2503, 0.9991, 0.3261], ["Si", 0.0061, 0.7572, 0.3274], ["Si", 0.247, 0.498, 0.3272], ["Si", 0.5065, 0.2542, 0.3243], ["Si", 0.7481, 0.0003, 0.3229], ["Si", 0.4963, 0.7485, 0.3273], ["Si", 0.753, 0.5048, 0.3264], ["Si", 0.125, 0.125, 0.2848], ["Si", 0.375, 0.375, 0.2848], ["Si", 0.125, 0.625, 0.2848], ["Si", 0.375, 0.875, 0.2848], ["Si", 0.625, 0.125, 0.2848], ["Si", 0.875, 0.375, 0.2848], ["Si", 0.625, 0.625, 0.2848], ["Si", 0.875, 0.875, 0.2848], ["Si", 0.0, 0.0, 0.2441], ["Si", 0.25, 0.25, 0.2441], ["Si", 0.0, 0.5, 0.2441], ["Si", 0.25, 0.75, 0.2441], ["Si", 0.5, 0.0, 0.2441], ["Si", 0.75, 0.25, 0.2441], ["Si", 0.5, 0.5, 0.2441], ["Si", 0.75, 0.75, 0.2441], ["Si", 0.125, 0.375, 0.2035], ["Si", 0.375, 0.125, 0.2035], ["Si", 0.125, 0.875, 0.2035], ["Si", 0.375, 0.625, 0.2035], ["Si", 0.625, 0.375, 0.2035], ["Si", 0.875, 0.125, 0.2035], ["Si", 0.625, 0.875, 0.2035], ["Si", 0.875, 0.625, 0.2035], ["Si", 0.0, 0.25, 0.1628], ["Si", 0.25, 0.0, 0.1628], ["Si", 0.0, 0.75, 0.1628], ["Si", 0.25, 0.5, 0.1628], ["Si", 0.5, 0.25, 0.1628], ["Si", 0.75, 0.0, 0.1628], ["Si", 0.5, 0.75, 0.1628], ["Si", 0.75, 0.5, 0.1628], ["Si", 0.125, 0.125, 0.1221], ["Si", 0.375, 0.375, 0.1221], ["Si", 0.125, 0.625, 0.1221], ["Si", 0.375, 0.875, 0.1221], ["Si", 0.625, 0.125, 0.1221], ["Si", 0.875, 0.375, 0.1221], ["Si", 0.625, 0.625, 0.1221], ["Si", 0.875, 0.875, 0.1221], ["Si", 0.9984, 0.0023, 0.0823], ["Si", 0.2511, 0.249, 0.0801], ["Si", 0.0029, 0.4951, 0.0809], ["Si", 0.2525, 0.7448, 0.0829], ["Si", 0.5039, 0.9939, 0.0798], ["Si", 0.7499, 0.2519, 0.0807], ["Si", 0.4999, 0.498, 0.0798], ["Si", 0.7511, 0.7472, 0.0804], ["Si", 0.1276, 0.3721, 0.0383], ["Si", 0.3723, 0.1176, 0.0398], ["Si", 0.12, 0.8685, 0.0452], ["Si", 0.3635, 0.6129, 0.0399], ["Si", 0.6223, 0.3722, 0.0371], ["Si", 0.8816, 0.1305, 0.0409], ["Si", 0.6326, 0.8677, 0.0362], ["Si", 0.8716, 0.6159, 0.0409], ["Si", 0.9923, 0.2637, 0.9953], ["Si", 0.2618, 0.9642, 0.0035], ["Si", 0.0112, 0.7342, 0.0034], ["Si", 0.2205, 0.5143, 0.9938], ["Si", 0.5209, 0.2157, 0.0002], ["Si", 0.7456, 0.022, 0.9993], ["Si", 0.4733, 0.7558, 0.003], ["Si", 0.7753, 0.4685, 0.9968], ["N", 0.2189, 0.2604, 0.5818], ["Mg", 0.4702, 0.5867, 0.6984], ["Mg", 0.3615, 0.8798, 0.6827], ["N", 0.3186, 0.554, 0.7356], ["O", 0.0788, 0.9994, 0.5964], ["O", 0.8624, 0.0706, 0.6914], ["O", 0.6018, 0.5587, 0.7382], ["Mg", 0.695, 0.5498, 0.462], ["O", 0.5703, 0.9611, 0.6682], ["Mg", 0.283, 0.4331, 0.5666], ["O", 0.2052, 0.5391, 0.6098], ["Mg", 0.8302, 0.2033, 0.9416], ["Mg", 0.1029, 0.3704, 0.923], ["Mg", 0.9673, 0.9993, 0.8316], ["Mg", 0.5391, 0.8534, 0.8602], ["La", 0.7374, 0.7275, 0.7414], ["Mg", 0.9529, 0.08, 0.6362], ["La", 0.6254, 0.1857, 0.4949], ["Mg", 0.7553, 0.9433, 0.6673], ["Mg", 0.5597, 0.8945, 0.5474], ["N", 0.3611, 0.9763, 0.7373], ["Mg", 0.3695, 0.6008, 0.6209], ["Mg", 0.9598, 0.2895, 0.4464], ["Mg", 0.8113, 0.1776, 0.8511], ["N", 0.1039, 0.6572, 0.4328], ["N", 0.2721, 0.5064, 0.5101], ["Mg", 0.7994, 0.4501, 0.548], ["Mg", 0.6045, 0.6093, 0.8485], ["N", 0.6625, 0.7735, 0.5852], ["Mg", 0.7967, 0.4265, 0.8985], ["Mg", 0.492, 0.0756, 0.6298], ["O", 0.7322, 0.479, 0.8436], ["O", 0.4335, 0.7251, 0.6597], ["O", 0.9975, 0.782, 0.8397], ["N", 0.113, 0.6265, 0.9833], ["O", 0.2743, 0.1474, 0.4412], ["O", 0.7669, 0.1728, 0.7936], ["La", 0.006, 0.6677, 0.6747], ["O", 0.6293, 0.1384, 0.4183], ["O", 0.7512, 0.5423, 0.9521], ["Mg", 0.0862, 0.6281, 0.5747], ["N", 0.7636, 0.7513, 0.6733], ["N", 0.9948, 0.4575, 0.554], ["Mg", 0.8486, 0.0642, 0.7518], ["O", 0.971, 0.4883, 0.9002], ["O", 0.7287, 0.4876, 0.6031], ["O", 0.708, 0.9925, 0.5217], ["O", 0.1054, 0.1196, 0.6763], ["Mg", 0.4118, 0.2676, 0.7591], ["O", 0.1013, 0.2894, 0.4867], ["O", 0.6359, 0.1216, 0.9857], ["N", 0.4866, 0.7101, 0.8146], ["Mg", 0.3583, 0.5943, 0.9192], ["O", 0.5045, 0.9834, 0.8189], ["La", 0.8562, 0.8692, 0.5655], ["Mg", 0.0566, 0.9716, 0.7085], ["N", 0.3712, 0.3624, 0.4245], ["O", 0.4834, 0.9845, 0.9008], ["N", 0.717, 0.256, 0.8966], ["O", 0.6584, 0.5054, 0.5167], ["Mg", 0.1944, 0.1277, 0.6222], ["Mg", 0.4939, 0.3031, 0.6805], ["Mg", 0.0866, 0.4797, 0.4983], ["O", 0.5081, 0.5172, 0.8924], ["O", 0.8027, 0.0173, 0.6124], ["N", 0.2629, 0.4578, 0.9487], ["Mg", 0.278, 0.1074, 0.6992], ["Mg", 0.3197, 0.3475, 0.8398], ["O", 0.7755, 0.2912, 0.447], ["O", 0.2546, 0.2734, 0.789], ["La", 0.8415, 0.8501, 0.8991], ["O", 0.5074, 0.0631, 0.5697], ["Mg", 0.4695, 0.4716, 0.5096], ["Mg", 0.028, 0.8002, 0.7815], ["N", 0.2729, 0.7527, 0.8944], ["Mg", 0.5863, 0.638, 0.553], ["Mg", 0.1445, 0.9181, 0.5435], ["N", 0.6192, 0.2409, 0.6345], ["O", 0.8184, 0.0144, 0.9556], ["O", 0.2459, 0.0347, 0.5134], ["N", 0.951, 0.6566, 0.7489], ["O", 0.2082, 0.2897, 0.8842], ["N", 0.962, 0.7874, 0.9569], ["Mg", 0.426, 0.8612, 0.7839], ["Mg", 0.462, 0.5576, 0.778], ["O", 0.4413, 0.2791, 0.5119], ["Mg", 0.7146, 0.9098, 0.4688], ["N", 0.5783, 0.2226, 0.7291], ["Mg", 0.3061, 0.6911, 0.5197], ["Mg", 0.1849, 0.8673, 0.623], ["N", 0.8816, 0.368, 0.9791], ["N", 0.8687, 0.8908, 0.4273], ["Mg", 0.3084, 0.6816, 0.8357], ["La", 0.017, 0.2469, 0.5521], ["O", 0.2158, 0.7724, 0.5692], ["Mg", 0.0205, 0.0029, 0.9518], ["Mg", 0.684, 0.1223, 0.5839], ["Mg", 0.5897, 0.7946, 0.6422], ["O", 0.4789, 0.749, 0.519], ["O", 0.9526, 0.2614, 0.6257], ["N", 0.1595, 0.8203, 0.684], ["Mg", 0.3959, 0.0742, 0.8554], ["N", 0.7031, 0.7285, 0.4511], ["Mg", 0.5066, 0.7519, 0.4599], ["Mg", 0.7858, 0.3222, 0.6149], ["Mg", 0.145, 0.762, 0.9394], ["O", 0.2036, 0.9565, 0.9576], ["O", 0.7893, 0.9877, 0.8479], ["N", 0.5253, 0.9601, 0.4552], ["N", 0.0715, 0.4462, 0.6825], ["La", 0.6942, 0.3602, 0.77], ["O", 0.3823, 0.8751, 0.9919], ["O", 0.2225, 0.7976, 0.7913], ["O", 0.6603, 0.7394, 0.8864], ["Mg", 0.7768, 0.6542, 0.6189], ["Mg", 0.3525, 0.1568, 0.5483], ["Mg", 0.289, 0.3386, 0.4792], ["Mg", 0.9878, 0.7833, 0.4616], ["O", 0.4428, 0.4637, 0.6565], ["Mg", 0.0839, 0.4085, 0.6211], ["Mg", 0.725, 0.2112, 0.6896], ["O", 0.4458, 0.2411, 0.8734], ["Mg", 0.2302, 0.7182, 0.736], ["Mg", 0.67, 0.0223, 0.8048], ["O", 0.95, 0.7052, 0.6047], ["O", 0.2253, 0.0269, 0.8416], ["N", 0.0303, 0.1968, 0.9499], ["Mg", 0.3502, 0.3154, 0.9218], ["O", 0.0072, 0.8495, 0.5141], ["O", 0.9583, 0.4733, 0.4518], ["O", 0.4671, 0.2418, 0.9562], ["Mg", 0.2609, 0.4361, 0.689], ["Mg", 0.0804, 0.2389, 0.8005], ["O", 0.9928, 0.1027, 0.443], ["Mg", 0.5776, 0.3626, 0.8634], ["O", 0.4885, 0.3895, 0.8038], ["Mg", 0.1376, 0.1176, 0.4741], ["Mg", 0.6111, 0.623, 0.9285], ["Mg", 0.157, 0.869, 0.8628], ["O", 0.0314, 0.9714, 0.8925], ["Mg", 0.2146, 0.9874, 0.783], ["Mg", 0.5641, 0.1508, 0.9144], ["O", 0.2269, 0.5205, 0.8285], ["Mg", 0.9639, 0.4651, 0.734], ["O", 0.0312, 0.4051, 0.784], ["O", 0.9879, 0.1767, 0.8441], ["Mg", 0.9461, 0.5764, 0.951], ["O", 0.5131, 0.5458, 0.4514], ["Mg", 0.2102, 0.4508, 0.7738], ["Mg", 0.9959, 0.2721, 0.6853], ["La", 0.0078, 0.5548, 0.8344], ["O", 0.697, 0.9489, 0.7512], ["O", 0.3059, 0.7965, 0.4531], ["O", 0.3306, 0.2736, 0.7029], ["O", 0.4577, 0.5182, 0.5738], ["Mg", 0.5586, 0.4184, 0.6113], ["O", 0.4823, 0.7044, 0.9566], ["O", 0.846, 0.3272, 0.7161], ["Mg", 0.3736, 0.8781, 0.9299], ["N", 0.0223, 0.9932, 0.7693], ["Mg", 0.547, 0.0327, 0.7255], ["Mg", 0.1143, 0.1367, 0.8839], ["O", 0.7691, 0.2597, 0.5542], ["O", 0.3222, 0.018, 0.6434], ["Mg", 0.3437, 0.9786, 0.4647]]}, "definitions": "The barrier for holes is the channel's valence edge less the insulator's, and that for electrons is the insulator's conduction edge less the channel's. By our own rule, the glass's valence edge passes over one filled level for every 20 anions, which in oxides usually puts it 0.2 to 0.7 eV under the highest, and with nitrogen can put it further. Its conduction edge passes over up to as many empty levels that are spread over fewer than ten atoms.", "run_times": ["r²SCAN and HSE06 on the channel's crystal in our DFT code (8 atoms): 26 s on 16 vCPUs (Intel Xeon).", "melt, quench and vibrations of the glass with PET-MAD, 6 runs (132 atoms): 1,288 to 1,425 s each on 4 vCPUs (Intel Xeon).", "r²SCAN relaxation of the glass in our DFT code, 6 runs (132 atoms): 103 to 543 s each on 16 vCPUs (AMD EPYC).", "levels of the glass in our DFT code, once with HSE06 and twice with dielectric-dependent PBE0, 6 runs (132 atoms): 415 to 891 s each on 16 vCPUs (AMD EPYC, Intel Xeon).", "melt and quench of the insulator on the channel with PET-MAD, 10 runs (253 atoms): 790 to 1,354 s each on 16 vCPUs (AMD EPYC, Intel Xeon).", "r²SCAN relaxation of the stack in our DFT code, 10 runs (253 atoms): 148 to 351 s each on 16 vCPUs (AMD EPYC)."]}